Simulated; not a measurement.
{"formula": "Cu2PdSi", "space_group": "I-4m2", "property": "band gap", "method": {"name": "HSE06, without phonons or spin–orbit coupling", "program": "dft", "known_error": "In our tests HSE06 closed several narrow gaps, of up to 0.3 eV, and an optical one of 0.75 eV. A zero can also be false where the real crystal has a lower symmetry."}, "structure": {"cell": {"a": 3.71, "c": 7.26}, "sites": [["Cu", "2a", 0, 0, 0], ["Cu", "2c", 0, 0.5, 0.25], ["Pd", "2b", 0, 0, 0.5], ["Si", "2d", 0, 0.5, 0.75]], "relaxed_in": "r²SCAN", "starting_structure": "a calculated one from the Alexandria database"}, "values": {"band_gap_eV": 0.0}, "ground_state": {"method": "r²SCAN", "program": "dft", "energy_above_hull_meV_per_atom": 100, "band_gap_eV": 0.0, "magnetic_order": "none"}, "run_times": {"this_property": ["HSE06 single point with band energies (4 atoms, 432 k-points, bands at 2 k-points): 18 s on 16 vCPUs (Intel Xeon)."]}}